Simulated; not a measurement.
{"formula": "LiAlSi2O6", "space_group": "C2/c", "property": "surface energy and band edges", "of": {"face": "(1 0 0)", "terminations": ["O, with O at 0.08 Å and Si at 0.63 Å beneath it as cut", "O, with LiAl at 0.97 Å beneath it as cut"]}, "method": {"name": "r²SCAN on a slab", "program": "dft"}, "notes": ["The cut breaks 9.1 Li–O (2.25 to 2.27 Å), 4.6 Al–O (1.82 Å) and 4.6 Si–O (1.64 Å) bonds per nm², for the two new faces together.", "The slab's two sides differ, so its energy and stress are their means, and any pair of numbers is in the order of the terminations.", "The slab is bare and stoichiometric. A learned potential (PET-OMat) chose its cut.", "The remaining notes are on the crystal's structure and ground state.", "The gap in r²SCAN is typically 20 to 30% too narrow, by our tests."], "caution": "Some of these results are doubtful; see the notes after them.", "structure": {"cell": {"a": 9.495, "b": 8.388, "c": 5.221, "beta": 110.42}, "sites": [["Li", "4e", 0, 0.2284, 0.25], ["Al", "4e", 0, 0.5929, 0.25], ["Si", "8f", 0.2061, 0.0937, 0.7416], ["O", "8f", 0.1095, 0.4171, 0.1416], ["O", "8f", 0.1348, 0.2673, 0.6997], ["O", "8f", 0.1441, 0.0158, 0.4367]], "relaxed_in": "r²SCAN", "starting_structure": "a measured one from the Crystallography Open Database", "slab": {"atoms": 100, "thickness_A": 22.2, "surface_cell": {"a": 5.22, "b": 8.39, "gamma": 90.0}}}, "values": {"mean_surface_energy_J_per_m2": null, "ionisation_energy_eV": null, "electron_affinity_eV": null}, "ground_state": {"method": "r²SCAN", "program": "dft", "energy_above_hull_meV_per_atom": 7, "magnetic_order": "none"}, "notes_on_the_results": {"notes": ["As cut, the slab has an electric field inside, from a polar cut or from charge that passes between its sides, and it wasn't relaxed. Another termination of this face needn't have one. Such a field tilts a slab's levels, and makes its energy depend on its thickness. So its figures are unreliable, and none is given as a value."], "on_the_method": {"known_error": "None applies, since it gives no value."}}, "run_times": {"this_property": ["The learned potential PET-OMat, first guess at the structure, which DFT may not use (20 atoms): 9 s on 4 vCPUs (Intel Xeon).", "The learned potential PET-OMat, screening and relaxations of candidate slabs, 4 runs: from 3.1 min (at most 128 atoms, 1 face) to 11 min (at most 128 atoms, 13 faces) on 16 vCPUs, summing to 24 min.", "r²SCAN relaxation in a fixed cell, 6 runs (cell with vacuum): from 15 s (40 atoms, 12 k-points, 5 steps) to 95 s (100 atoms, 8 k-points, 9 steps) on 16 vCPUs (Intel Xeon), summing to 3.8 min.", "r²SCAN single point, 8 runs (cell with vacuum): from 7 s (60 atoms, 4 k-points) to 40 s (100 atoms, 12 k-points) on 16 vCPUs, summing to 3.3 min.", "r²SCAN single point, 4 runs: from 8 s (20 atoms, 72 k-points) to 22 s (40 atoms, 6 k-points, cell with vacuum) on 4 vCPUs, summing to 61 s.", "r²SCAN single point with band energies, 3 runs (cell with vacuum): from 39 s (60 atoms, 16 k-points, bands at 29 k-points) to 75 s (100 atoms, 12 k-points, bands at 20 k-points) on 16 vCPUs (Intel Xeon), summing to 3.1 min.", "r²SCAN single point with band energies, 2 runs (20 atoms, bands at 1 k-point): 7 s (30 k-points) and 8 s (36 k-points) on 4 vCPUs (Intel Xeon).", "HSE06 single point with band energies (20 atoms, 30 k-points, bands at 1 k-point): 11 s on 16 vCPUs (Intel Xeon).", "HSE06 single point, 2 runs (cell with vacuum): 32 s (60 atoms, 4 k-points) and 40 s (40 atoms, 6 k-points) on 16 vCPUs (Intel Xeon).", "Together these used 9.5 vCPU-hours.", "These runs were for 4 cuts of its faces together."]}}